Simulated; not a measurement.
{"material": "amorphous SiO₂/largely crystalline HfO₂ with an oxide layer of 50% Hg and 50% Sn", "family": "dipole layers between amorphous silica and largely crystalline hafnia", "design": {"dopant": "Hg", "codopant": "Sn", "share": 50}, "added_cations_1e14_per_cm2": {"Hg": 3.63, "Sn": 3.63}, "method": "Learned potentials made this structure. NEP89 quenched the two films, and PET-MAD relaxed them, and then, with every mass set to 25 u, melted the middle of the stack at 5000 K, held it at 3200 K for 4.5 ps, cooled it to 1400 K in 9 ps and then to 100 K, and relaxed it. r²SCAN at 500 eV (PAW, Γ point, dipole correction) then relaxed it for up to 12 steps, towards 0.12 eV/Å. Atoms tagged 0 stayed where the potentials put them, and those tagged 2 moved as one body. The undoped stacks' and crystalline oxides' values were calculated beforehand in the DFT code, with the same PAW files. A threshold shift is the vacuum step of a blank, which is the same stack with a layer of HfO₂, less this stack's.", "check_against_measurements": "This method missed its check: for six elements, differences between mean shifts were 0.32 V off, where 0.25 was allowed and predicting no change gives 0.44. That supports a large change's direction, and not its size. The other quantities are unchecked. No measured shift was compared for Hg. No measured shift was compared for Sn.", "limits": "There is no silicon channel, gate metal or fixed charge, and the layer was put at the interface by hand. The potentials have no explicit long-range electrostatics. PET-MAD's energies favour large dipoles more than r²SCAN's do, so it probably exaggerates differences between layers. The slab's free faces can set its gap. The melt's height is fixed by an assumed volume for each oxide, which the added thickness mostly repeats.", "note": "This is one small glass. Its step scatters from glass to glass by 0.6 to 1.2 V, depending on the layer, so only the mean of many is a prediction. A state's shares are as the DFT code divides it among the atoms, and another division would give other shares.", "zero_of_the_shifts": "The blank only adds HfO₂ to HfO₂, which should shift nothing, yet its vacuum step lies 0.26 ± 0.05 V from that of the stack with no layer, for an unknown cause. So the zero of these shifts is unsure by about that much, and those from the blank were mostly more negative than the measured ones.", "threshold_shift_of_all_cells_V": {"mean": -0.387, "standard_error": 0.074, "cells": 104, "mean_from_the_stack_with_no_layer": -0.126}, "r2SCAN": {"vacuum_step_hafnia_less_silica_eV": -1.884, "slab_gap_eV": 1.456, "highest_filled_state_shares": {"O": 0.86, "Si": 0.05, "Hf": 0.0, "Sn": 0.0, "Hg": 0.09}, "lowest_empty_state_shares": {"O": 0.4, "Si": 0.01, "Hf": 0.01, "Sn": 0.05, "Hg": 0.53}, "threshold_shift_V": 0.496, "largest_force_left_eV_per_angstrom": 0.564, "dopants": {"Hg": {"effective_coordination_number": 2.35, "oxygen_bond_angstrom": 2.271, "share_of_its_oxygens_on_Si": 0.5, "share_of_its_oxygens_on_Hf": 0.4}, "Sn": {"effective_coordination_number": 4.84, "oxygen_bond_angstrom": 2.026, "share_of_its_oxygens_on_Si": 0.2, "share_of_its_oxygens_on_Hf": 0.6}}, "Si_O_Si_bridges": 45, "oxygens_on_one_Si": 6, "O_O_bonds": 1}, "structure_from_the_learned_potentials": {"cell_angstrom": [10.5, 10.5, 29.0], "elements": "O O O Si O O Si Si O O O O O O Si O O Si Si O O O Si O O Si Si Si Si O O O Si Si O O O O O O O O O Si O Si O O O O O O Si Si Si O Si O Si O Si O O Si O Si Si O O O O O O O Hf O O O Hf O O O Hf O O O O Hf Hf Hf O Hf Hf Hf O Hf Hf O Hf O Hf Hf O O O Hf Hf O O O O O Hf O O O Hf O O O Hf Hf O Hf O Hf Hf O O O O O O O O O Hf O O O O O O O Sn O O Hg O O Hg Sn O Sn O O O O O O Hg Sn Hg O", "tags": "00101011101100111000011000001111010101111000110011001100011111110000110021212221121112122211212111211121221221111212221222212111111222112222121211111111111111111111", "positions_angstrom": [[1.993, 1.491, 8.72], [4.124, 2.274, 7.323], [3.472, 8.448, 14.428], [9.264, 4.665, 5.798], [8.694, 9.042, 9.98], [5.684, 2.677, 5.291], [4.467, 9.992, 9.348], [3.692, 3.769, 11.099], [7.994, 1.007, 9.987], [8.797, 4.752, 7.353], [7.115, 8.296, 11.953], [1.031, 5.721, 9.571], [2.145, 7.383, 7.783], [10.11, 0.345, 8.475], [6.32, 5.14, 10.495], [8.556, 0.111, 15.246], [3.553, 3.522, 9.528], [0.971, 0.713, 7.712], [4.201, 2.12, 5.717], [4.209, 0.537, 5.355], [8.827, 8.846, 5.808], [3.889, 2.43, 11.99], [8.672, 10.357, 9.05], [0.707, 1.694, 6.429], [6.186, 9.282, 5.788], [2.077, 8.446, 6.55], [9.853, 7.606, 6.118], [4.667, 9.713, 6.176], [4.787, 1.113, 11.668], [4.642, 7.987, 12.166], [7.636, 4.87, 11.408], [6.567, 4.498, 9.025], [0.854, 7.152, 8.747], [8.907, 3.888, 11.14], [7.365, 2.613, 7.422], [5.058, 4.584, 11.327], [4.688, 10.034, 7.764], [3.087, 9.362, 9.757], [1.345, 6.714, 12.134], [0.639, 8.263, 9.86], [4.029, 10.462, 12.551], [10.065, 7.369, 7.744], [2.804, 2.816, 5.144], [7.881, 3.848, 8.34], [4.679, 0.956, 10.066], [7.917, 1.154, 11.598], [1.689, 9.894, 7.155], [1.978, 3.761, 7.421], [10.268, 4.604, 11.599], [6.003, 6.671, 10.223], [3.549, 8.567, 5.875], [7.71, 10.076, 7.811], [4.514, 9.099, 13.386], [1.108, 5.427, 11.165], [2.926, 2.761, 8.29], [8.186, 3.61, 5.125], [1.425, 3.113, 6.036], [5.726, 9.173, 9.964], [8.562, 8.848, 11.574], [9.493, 7.7, 12.157], [5.826, 8.02, 11.06], [8.7, 2.521, 12.01], [6.359, 1.296, 12.072], [0.271, 7.474, 13.11], [9.304, 6.249, 5.382], [7.235, 2.443, 5.8], [7.643, 9.903, 6.201], [7.726, 0.898, 5.509], [8.907, 3.518, 9.562], [2.36, 4.488, 11.593], [0.268, 4.088, 5.465], [0.856, 7.983, 5.567], [8.296, 4.86, 23.822], [1.034, 6.569, 18.312], [1.752, 3.107, 23.446], [5.869, 8.234, 16.705], [8.294, 1.36, 23.818], [0.28, 10.108, 22.061], [9.667, 8.357, 22.347], [4.207, 1.366, 20.174], [8.258, 3.029, 15.336], [0.278, 3.109, 22.059], [5.28, 8.066, 18.548], [9.466, 8.415, 20.159], [1.784, 2.03, 14.858], [3.003, 10.115, 21.863], [4.316, 10.002, 18.306], [1.753, 10.108, 23.448], [1.753, 6.606, 23.442], [7.003, 6.607, 23.45], [1.725, 1.35, 20.015], [2.773, 3.11, 19.756], [4.419, 8.36, 22.344], [5.302, 1.364, 18.328], [3.047, 8.36, 23.814], [8.14, 10.256, 19.808], [8.103, 6.773, 19.7], [6.934, 8.564, 19.607], [6.999, 3.107, 23.447], [8.077, 7.764, 15.028], [0.225, 1.384, 18.59], [0.037, 4.663, 18.543], [0.604, 1.358, 23.874], [5.865, 9.627, 14.053], [3.047, 4.857, 23.813], [9.666, 1.358, 22.347], [2.836, 10.112, 19.738], [5.856, 8.361, 23.875], [5.529, 3.106, 22.056], [10.029, 5.005, 16.544], [1.684, 8.379, 19.935], [9.612, 1.115, 20.279], [8.19, 1.783, 16.922], [3.005, 6.609, 21.858], [4.134, 8.295, 20.264], [5.531, 6.609, 22.06], [4.414, 1.357, 22.347], [0.606, 4.86, 23.872], [6.475, 3.079, 17.638], [8.254, 10.108, 21.863], [7.002, 10.108, 23.447], [9.665, 4.858, 22.347], [8.297, 8.358, 23.82], [5.203, 4.666, 18.039], [0.606, 8.355, 23.873], [2.63, 6.534, 19.749], [0.236, 8.448, 18.484], [9.026, 7.167, 17.94], [3.98, 2.964, 18.11], [1.31, 3.116, 18.232], [4.938, 5.089, 16.123], [8.253, 6.608, 21.864], [0.281, 6.607, 22.053], [5.854, 4.858, 23.871], [6.834, 1.119, 19.473], [1.577, 4.801, 20.028], [4.418, 4.858, 22.343], [5.853, 1.357, 23.873], [3.0, 3.103, 21.86], [3.045, 1.359, 23.822], [4.176, 4.771, 20.079], [8.251, 3.111, 21.863], [0.722, 9.001, 13.507], [5.533, 10.109, 22.054], [7.02, 9.363, 15.602], [1.353, 10.162, 18.194], [10.318, 1.515, 16.367], [6.24, 3.078, 14.797], [9.268, 2.897, 18.239], [0.163, 8.578, 16.336], [3.813, 2.458, 14.725], [10.3, 3.455, 15.02], [6.444, 6.109, 18.823], [9.516, 6.875, 15.97], [6.482, 0.56, 16.751], [9.136, 10.422, 18.061], [0.053, 6.458, 14.324], [9.317, 5.172, 20.059], [8.686, 10.36, 12.229], [1.438, 0.835, 14.188], [4.198, 6.766, 15.305], [0.033, 10.245, 15.214], [1.815, 9.271, 11.402], [3.9, 6.58, 18.182]]}, "structure_after_r2SCAN": {"cell_angstrom": [10.5, 10.5, 29.0], "elements": "O O O Si O O Si Si O O O O O O Si O O Si Si O O O Si O O Si Si Si Si O O O Si Si O O O O O O O O O Si O Si O O O O O O Si Si Si O Si O Si O Si O O Si O Si Si O O O O O O O Hf O O O Hf O O O Hf O O O O Hf Hf Hf O Hf Hf Hf O Hf Hf O Hf O Hf Hf O O O Hf Hf O O O O O Hf O O O Hf O O O Hf Hf O Hf O Hf Hf O O O O O O O O O Hf O O O O O O O Sn O O Hg O O Hg Sn O Sn O O O O O O Hg Sn Hg O", "tags": "00101011101100111000011000001111010101111000110011001100011111110000110021212221121112122211212111211121221221111212221222212111111222112222121211111111111111111111", "positions_angstrom": [[1.993, 1.491, 8.72], [4.124, 2.274, 7.323], [3.796, 8.442, 14.618], [9.264, 4.665, 5.798], [8.753, 9.114, 10.033], [5.684, 2.677, 5.291], [4.57, 9.892, 9.353], [3.691, 3.761, 11.112], [7.973, 1.047, 9.973], [8.797, 4.752, 7.353], [7.25, 8.038, 11.894], [1.039, 5.741, 9.592], [2.145, 7.383, 7.783], [10.11, 0.345, 8.475], [6.306, 5.149, 10.476], [8.908, -0.03, 15.529], [3.535, 3.5, 9.552], [0.971, 0.713, 7.712], [4.201, 2.12, 5.717], [4.209, 0.537, 5.355], [8.827, 8.846, 5.808], [3.796, 2.411, 12.028], [8.667, 10.388, 9.05], [0.707, 1.694, 6.429], [6.186, 9.282, 5.788], [2.077, 8.446, 6.55], [9.853, 7.606, 6.118], [4.667, 9.713, 6.176], [4.722, 1.101, 11.721], [4.752, 8.051, 12.213], [7.668, 4.99, 11.351], [6.564, 4.504, 9.014], [0.854, 7.152, 8.747], [8.909, 3.953, 11.134], [7.365, 2.613, 7.422], [5.125, 4.455, 11.338], [4.688, 10.034, 7.764], [3.358, 8.97, 9.764], [1.385, 6.789, 12.107], [0.639, 8.286, 9.843], [4.119, 10.488, 12.765], [10.065, 7.369, 7.744], [2.804, 2.816, 5.144], [7.881, 3.848, 8.34], [4.513, 0.837, 10.145], [7.848, 1.227, 11.574], [1.689, 9.894, 7.155], [1.978, 3.761, 7.421], [10.286, 4.641, 11.621], [5.813, 6.645, 10.208], [3.549, 8.567, 5.875], [7.71, 10.076, 7.811], [4.714, 9.102, 13.465], [1.128, 5.462, 11.182], [2.926, 2.761, 8.29], [8.186, 3.61, 5.125], [1.425, 3.113, 6.036], [5.922, 9.244, 10.024], [8.571, 8.904, 11.612], [9.646, 7.993, 12.355], [5.885, 8.004, 11.049], [8.627, 2.594, 12.001], [6.289, 1.392, 12.038], [0.448, 7.584, 13.172], [9.304, 6.249, 5.382], [7.235, 2.443, 5.8], [7.643, 9.903, 6.201], [7.726, 0.898, 5.509], [8.914, 3.544, 9.566], [2.411, 4.567, 11.622], [0.268, 4.088, 5.465], [0.856, 7.983, 5.567], [8.787, 4.844, 23.983], [1.595, 6.56, 18.445], [2.242, 3.091, 23.607], [6.188, 8.245, 16.815], [8.784, 1.344, 23.978], [0.771, 10.092, 22.221], [10.157, 8.341, 22.508], [4.738, 1.36, 20.295], [8.621, 2.74, 15.504], [0.769, 3.093, 22.219], [5.743, 8.045, 18.68], [9.92, 8.385, 20.277], [1.488, 2.594, 14.62], [3.494, 10.099, 22.023], [4.729, 9.964, 18.462], [2.243, 10.092, 23.609], [2.243, 6.59, 23.602], [7.494, 6.591, 23.61], [2.212, 1.337, 20.177], [3.222, 3.11, 19.934], [4.909, 8.344, 22.505], [5.612, 1.341, 18.396], [3.537, 8.344, 23.975], [8.604, 10.178, 19.993], [8.555, 6.723, 19.879], [7.403, 8.516, 19.74], [7.49, 3.091, 23.607], [8.338, 7.639, 15.247], [0.697, 1.332, 18.785], [0.563, 4.793, 18.733], [1.094, 1.342, 24.035], [6.167, 9.542, 14.008], [3.538, 4.841, 23.973], [10.157, 1.342, 22.507], [3.291, 10.062, 19.922], [6.346, 8.345, 24.035], [6.019, 3.09, 22.217], [10.703, 5.006, 16.585], [2.132, 8.345, 20.103], [10.026, 1.147, 20.395], [8.431, 1.416, 17.198], [3.496, 6.593, 22.019], [4.603, 8.268, 20.405], [6.022, 6.593, 22.22], [4.904, 1.341, 22.507], [1.096, 4.844, 24.033], [6.84, 3.011, 17.71], [8.745, 10.092, 22.024], [7.492, 10.092, 23.607], [10.155, 4.842, 22.508], [8.788, 8.342, 23.981], [5.638, 4.66, 18.187], [1.096, 8.339, 24.034], [3.145, 6.536, 19.929], [0.706, 8.416, 18.622], [9.584, 6.926, 18.102], [4.359, 2.972, 18.234], [1.71, 3.121, 18.408], [5.408, 5.111, 16.271], [8.744, 6.592, 22.025], [0.772, 6.591, 22.213], [6.345, 4.842, 24.032], [7.42, 1.002, 19.147], [2.046, 4.81, 20.199], [4.908, 4.842, 22.503], [6.343, 1.341, 24.034], [3.49, 3.087, 22.02], [3.536, 1.343, 23.983], [4.647, 4.749, 20.222], [8.741, 3.095, 22.023], [1.034, 9.061, 13.655], [6.024, 10.093, 22.214], [7.272, 9.292, 15.583], [1.804, 10.13, 18.403], [10.874, 1.218, 16.599], [6.429, 3.021, 15.12], [9.777, 2.9, 17.998], [0.55, 8.564, 16.478], [3.816, 2.794, 14.624], [10.53, 3.132, 15.975], [6.926, 6.059, 18.966], [9.924, 6.888, 16.065], [6.653, 0.556, 16.653], [9.593, 10.311, 18.244], [0.279, 6.513, 14.351], [9.793, 5.115, 20.209], [8.51, 10.413, 12.282], [1.225, 1.273, 14.038], [4.569, 6.769, 15.466], [0.402, 10.19, 15.214], [1.897, 9.258, 11.243], [4.393, 6.54, 18.341]]}, "run_times": ["melt and quench of 2 cells with the learned potential PET-MAD, 64 runs (164 atoms): 2,399 to 5,592 s each on 4 vCPUs (AMD EPYC, Intel Xeon).", "r²SCAN relaxation, 123 runs (164 atoms): 128 to 1,615 s each on 16 vCPUs (AMD EPYC, Intel Xeon).", "HSE06 single point, 4 runs (164 atoms): 412 to 1,012 s each on 16 vCPUs (AMD EPYC, Intel Xeon)."]}